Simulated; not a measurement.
{"formula": "Pd5Cu2Au", "space_group": "I4/mmm", "property": "orbital make-up of the electronic states", "method": {"name": "r²SCAN, with Löwdin's projections of the states", "program": "our DFT code", "known_error": "In our tests on 61 crystals, our DFT code and VASP agreed within 0.05 eV on a centre and 1 point on a share nine times in ten, but another choice of orbitals often changes a share by 10 to 60% of itself, and typically moves a centre by 0.1 eV, or by 0.3 for an early metal's d and 0.7 for a metal's p."}, "notes": ["Our DFT code projects the states on free atoms' orbitals, made orthogonal by Löwdin's method, and our own script averages over energy, so counts and shares are approximate.", "A shell's centre is the mean energy of the middle 80% of its filled states, over all its element's atoms, and its marks are the means around their 10% and 90% points. Its count includes its share of the bonds, so a formally empty shell has one too.", "Energies are from the Fermi level, and states are counted down to −12 eV. A shell may have gaps between its marks, so its centre is a mean and needn't be a level. Weight in a distant band can pull a mark far out, and the centre too.", "Densities of states are of both spins, and are converged to about 5%, except beside narrow peaks and in dips. Those at the Fermi level are averaged over about 0.1 eV, so beside a steep edge they take in its tail.", "The rest of the states lies in shells that aren't named, such as most elements' outer s, or in no orbital, as between the atoms. Most metals' empty p shells aren't projected on, so their neighbours' counts and shares take in part of that weight.", "These states are calculated without spin–orbit coupling, which would split Au 5d."], "values": {"filled_shells": {"Pd 4d": {"electrons_per_atom": 9.4, "centre_eV": -2.51, "lower_mark_eV": -4.7, "upper_mark_eV": -0.6}, "Cu 3d": {"electrons_per_atom": 9.8, "centre_eV": -2.06, "lower_mark_eV": -3.6, "upper_mark_eV": -0.8}, "Au 5d": {"electrons_per_atom": 9.7, "centre_eV": -4.41, "lower_mark_eV": -5.6, "upper_mark_eV": -1.5}}, "states_at_the_fermi_level_per_eV_per_atom": 0.78, "mean_states_per_eV_per_atom_in_ranges_from_the_fermi_level": {"−1.5 to 0 eV": 1.8, "−0.3 to 0 eV": 0.95, "0 to 0.3 eV": 0.64, "0 to 1.5 eV": 0.35}, "shares_at_the_fermi_level_percent": {"Pd 4d": 78, "Au 5d": 5, "Cu 3d": 4, "the rest": 13}, "states_at_the_fermi_level_per_eV_per_atom_of_its_element": {"Pd 4d": 0.97, "Cu 3d": 0.14, "Au 5d": 0.3}}, "structure": {"cell": {"a": 5.441, "c": 7.813}, "sites": [["Pd", "2a", 0, 0, 0], ["Pd", "8f", 0.25, 0.25, 0.25], ["Cu", "4c", 0, 0.5, 0], ["Au", "2b", 0, 0, 0.5]], "relaxed_in": "r²SCAN", "starting_structure": "a calculated one from the Alexandria database"}, "ground_state": {"method": "r²SCAN", "program": "our DFT code", "energy_above_hull_meV_per_atom": 19, "magnetic_order": "none"}, "notes_on_the_results": {"notes": ["Within 1.5 eV of the Fermi level the density of states, per eV and atom and averaged over about 0.1 eV, is highest (2.60) at −0.70 eV. Within 1.5 eV of the Fermi level it is lowest (0.18) at the upper end of that range."]}, "run_times": {"this_property": ["Our DFT code, r²SCAN single point with density of states (8 atoms, 9×9×9 k-mesh, 17×17×17 k-mesh for the density of states): 23 s on 16 vCPUs (AMD EPYC)."]}}